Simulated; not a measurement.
{"film": "amorphous In–Ga oxide (In:Ga = 2:1)", "defect": "one added H", "method": "Plane-wave PAW DFT in VASP 6.6.1, with the potentials In_d, Ga_d_GW, Zn, O and H, at 450 eV, in a periodic amorphous cell of about 72 metal atoms, made self-consistent at the one k-point (¼, ¼, ¼). Each run begins with a rough one in PBEsol, which in a charged cell gives a BRMIX warning, as it starts from neutral atoms. Every run is a single point at a structure that r²SCAN relaxed in our DFT code, in a cell that a learned potential had quenched. A defect's structure is a minimum from a search about one site. It needn't be the lowest there, nor its charge the stable one. The cell has one defect for about 100 O, and a uniform background cancels any charge. Its O are matched to the perfect film's by the least movement, which also names any vacant site, and a distance from the defect is from the nearest of that site and its H. r²SCAN and LAK are meta-GGAs, and HSE06 is a screened hybrid. A shift is a core electron's binding energy, as XPS sees it, less its element's mean in the perfect cell. An initial-state shift has no hole, and is that of the depth of r²SCAN's 1s level, for the metals too. A shift with the hole comes from the cost in total energy of taking an electron from one atom's O 1s, In 3d, Ga 2p or Zn 2p shell and out of the cell, while the valence electrons relax, without spin, and the atoms and the other core electrons are held. That cost less the 1s level's depth is set against its mean over eight O, or two atoms of that metal, drawn at random from the perfect cell, and the difference is added to the initial-state shift. A defect's cell is aligned with the perfect one on the levels of the half of the atoms that lie furthest from the defect. The atoms described are any hydroxyl's O, the nearest metal to any H on metal and, where electrons are trapped, the nearby metal or pair of metals whose spheres gain most s electrons in r²SCAN. Beside an H, those must also match the metals that hold the electrons in our DFT code. If that leaves no O or no metal, the most changed one is added, which is that within 4 Å whose 1s level the defect moves most, up or down. In, Ga and Zn count as bonded to O within 2.65, 2.35 and 2.5 Å, and to H within 2.45, 2.2 and 2.25, and H to O within 1.3.", "film's_making": "The film is modelled by 8 cubic, periodic and stoichiometric cells of 180 atoms, with no surface and no hydrogen of their own. A learned potential cooled each from a melt, at 10 K/ps from 1,900 to 700 K, at no pressure. r²SCAN relaxed the cells to zero pressure, though a cube keeps a shear stress of about 1 GPa, and aged them: it put a vacancy (neutral, and +2) or a proton at each O, or a hydride beside each metal atom, relaxed, undid that and relaxed again, and kept any form that was over 0.04 eV lower with no O–O or metal–metal bond. A wider search can still find lower ones. A sputtered or ALD film isn't made so, and its structure may differ.", "known_errors": "An initial-state shift can have the wrong sign beside a defect: in our first 450 or so defects, r²SCAN's hole added 0.4 to 1.0 eV at a hydroxyl, and took 0.3 to 1.0 eV from a metal with trapped electrons, 0.2 ± 0.1 from a hydride's metal and 0.1 ± 0.2 from an O beside a vacancy. Beside a charged defect that was alone, with no free carriers, the shifts would be roughly 0.2 eV higher for each positive charge and lower for each negative one, which can be 100% of them, and that isn't added. The few drawn atoms leave the zero of the shifts with a hole unsure by about 0.04 eV, or 8% of a shift of 0.5 eV. In five defects' cells, a cutoff of 600 eV or four k-points moved r²SCAN's shifts by at most 0.01 eV, or 2% of their mean size. Between gases, such shifts were within about 5% of those of PySCF with all electrons, though each metal had only two or three gases. No larger cell was tried, and no second code has repeated a film.", "lab_check": "Against hydroxyls' measured O 1s shifts in eight crystalline hydroxides and oxyhydroxides, r²SCAN's were 14% (0.16 eV) off on average, mostly too small, which passes our bar of 25%. LAK's and HSE06's were 12% off. In amorphous InGaZnO₄, ZnGa₂O₄ and ZnAl₂O₄, seven separations of O 1s from a metal's line, less the same in that metal's own oxide, were 92% (0.23 eV) off in r²SCAN, which misses that bar, though the sources themselves scatter by 0.1 to 0.3 eV. The shifts of metal–metal bonds in GaSe and InSe had the right sign and were 33% too small, but are too few for a test. No shift at a vacancy or a hydride was checked.", "series": "XPS shifts: added H atoms in amorphous In–Ga oxide (In:Ga = 2:1)", "cell": {"name": "cell 3, site 110", "atoms_with_no_defect": "In48 Ga24 O108", "side_Å": 13.19, "film's_density_g/cm³": 6.44}, "charge": "−1", "hydrogen_is": "a hydroxyl", "atoms_within_4_Å_of_the_defect_or_described_below,_by_their_numbers_in_this_cell,_xyz_in_Å": "H 180: 0.00 0.00 0.00; O 83: 0.81 0.49 -0.27; In 30: -0.77 -1.99 0.07; In 4: 0.10 1.64 1.70; O 110: -1.45 1.87 0.10; In 36: 0.42 0.33 -2.32; O 129: 1.94 0.17 1.89; In 9: -2.72 0.19 -0.25; In 31: 2.59 -0.94 0.15; O 178: 1.25 -2.58 -0.39; O 169: -1.72 0.47 -2.47; O 82: -0.37 -1.78 -2.51; O 93: 2.33 -0.78 -2.17; O 125: -0.17 -2.46 2.28; O 127: 0.66 2.55 -2.11; O 177: -0.45 0.38 3.32; Ga 66: -0.61 3.21 -0.86; O 128: -2.96 -0.28 1.78; O 143: 0.87 3.41 0.48; Ga 65: 1.37 -2.58 -2.27; In 23: 1.12 -0.92 3.51; In 27: 2.42 2.83 -0.91; O 123: 3.58 1.60 0.28", "about_this_form": ["This form is a minimum in r²SCAN, but not in HSE06. Relaxing it in HSE06 in our DFT code led to another structure, with a move of 0.5 Å and a formation energy about 0.1 eV lower. All values here, HSE06's included, are at r²SCAN's structure.", "A wider search in r²SCAN has since found a lower form at this site and charge.", "In r²SCAN this form's highest filled level lies over the conduction edge or within 0.3 eV of it, so in a larger cell the band may take its electrons.", "Its H is bonded as at charge +1, and metals nearby trap the two further electrons. Except in Ga-rich films with no In, such forms nearly always lie over their site's form at +1 in HSE06, even with the Fermi level at the conduction edge."], "atoms": [{"line": "O 1s of atom 83", "is": "a hydroxyl's O", "neighbours_(and_how_many_O_each_metal_has)": "In at 2.09 Å (6 O), In at 2.32 Å (6 O), In at 2.39 Å (7 O); H at 0.986 Å", "from_the_defect_Å": 0.99, "in_the_perfect_film": "In at 2.09 Å (6 O), In at 2.09 Å (5 O), In at 2.22 Å (7 O), In at 2.52 Å (6 O)", "moved_from_there_Å": 0.83, "initial-state_shift_in_r²SCAN_eV": 0.64, "of_which_the_change_from_the_perfect_film_eV": 1.0, "shift_with_the_hole_eV": {"r²SCAN": 0.92, "LAK": 0.97, "HSE06": 0.89}}, {"line": "In 3d of atom 30", "is": "a metal with a share of the trapped electrons", "neighbours": "O at 2.07, 2.16, 2.33 and 2.63 Å; nearest metal In at 2.94 Å", "from_the_defect_Å": 2.13, "in_the_perfect_film": "O at 2.09, 2.09, 2.19, 2.19 and 2.21 Å; nearest metal Ga at 3.25 Å", "moved_from_there_Å": 0.2, "s_electrons_gained_in_r²SCAN": 0.22, "initial-state_shift_in_r²SCAN_eV": 0.16, "of_which_the_change_from_the_perfect_film_eV": 0.25, "shift_with_the_hole_eV": {"r²SCAN": -0.58, "LAK": -0.59, "HSE06": -0.63}}], "other_atoms_within_4_Å": {"columns": "the atom (and its neighbours), its distance from the defect in Å, its initial-state shift in r²SCAN, and the change in that from the perfect film, in eV", "rows": ["In 4 (7 O) 2.36 0.08 0.11", "O 110 (In3Ga) 2.37 -0.07 0.12", "In 36 (6 O) 2.38 -0.03 0.21", "O 129 (In4) 2.71 -0.37 -0.13", "In 9 (5 O) 2.74 -0.13 0.03", "In 31 (6 O) 2.76 -0.08 0.04", "O 178 (In2Ga) 2.90 -0.24 0.15", "O 169 (In3Ga) 3.04 0.44 -0.16", "O 82 (In2Ga2, was InGa2) 3.10 -0.10 -0.02", "O 93 (In3Ga) 3.28 -0.39 -0.10", "O 125 (In3Ga) 3.35 0.45 -0.09", "O 127 (In3Ga) 3.38 0.32 -0.02", "O 177 (In3) 3.38 -0.74 -0.05", "Ga 66 (5 O) 3.38 0.13 0.09", "O 128 (In2Ga) 3.47 -0.91 -0.71", "O 143 (In3Ga) 3.55 0.00 -0.02", "Ga 65 (5 O) 3.70 -0.04 -0.03", "In 23 (6 O) 3.80 -0.13 -0.04", "In 27 (5 O) 3.83 0.22 0.12", "O 123 (In2Ga) 3.93 -0.42 0.14"]}, "initial-state_shifts_in_r²SCAN_of_the_cell's_107_O_other_than_a_hydroxyl's": {"mean_change_from_the_perfect_film_of_the_12_within_4_Å_eV": -0.07, "greatest_eV": {"here": 1.22, "at_the_same_sites_in_the_perfect_film": 1.18}, "number_over_+0.8_eV": {"here": 4, "at_the_same_sites_in_the_perfect_film": 4}}, "rough_addition_to_the_shifts_beside_the_defect_if_it_were_alone,_with_no_background_or_free_carriers,_as_a_point_charge_in_the_film's_calculated_static_permittivity_eV": -0.17, "mean_seconds_for_one_hole_on_16_vCPUs,_with_the_last_two_starting_from_r²SCAN's_orbitals": {"the start in PBEsol": 170, "r²SCAN": 274, "LAK": 390, "HSE06": 1783}, "run_times": ["r²SCAN ground state, with core levels and field gradients, in VASP, 2 runs (180 to 181 atoms): 1,109 to 1,126 s each on 16 vCPUs (AMD EPYC, Intel Xeon).", "single points with a core hole in r²SCAN, then LAK, then HSE06, in VASP, 2 runs (181 atoms): 2,589 to 2,650 s each on 16 vCPUs (AMD EPYC).", "LAK ground state, with core levels and field gradients, in VASP (181 atoms): 1,048 s on 16 vCPUs (AMD EPYC).", "HSE06 ground state, with core levels and field gradients, in VASP (181 atoms): 2,189 s on 16 vCPUs (AMD EPYC)."]}